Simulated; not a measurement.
{"material": "amorphous La₃₁Ti₃₀Ta₂₈W₁₁ oxide", "family": "optical oxide films and glasses", "design": {"base": "Ti", "second": "Ta", "second_percent": 28, "third": "W", "third_percent": 11, "fourth": "La", "fourth_percent": 31}, "nominal_atomic_percent": {"La": 10.02, "O": 67.69, "Ta": 9.05, "Ti": 9.69, "W": 3.55}, "method": "One cell of this glass, which learned potentials quenched from the melt and DFT then relaxed. One cell's values scatter about the glass's. Springs kept the hot anions from pairing. So fast a quench leaves more disorder than a real glass has, and the composition may really crystallise or unmix. VASP then calculated the cells in r²SCAN+rVV10 at one k-point, without spin. A cell counts as relaxed if no force is over 0.15 eV/Å. A learned potential proposes how the ions follow a strain or a field, and directions in which it slides are pinned. That can leave one cell's modulus a fifth too high. The moduli are Voigt's averages, an upper bound. Neighbours are counted within 1.32 times the cation's usual distance to its three nearest anions, and their means are over the cations. The mean bond length averages each kind of bond's median. The formation energy is from the elements' crystals and molecules, whose runs had their own cutoff and k-meshes, with no correction. The electrons' responses are plain r²SCAN's. The spectrum is of independent electrons on a finer mesh, with the empty bands raised by HSE06's shift. Tauc's line is fitted where α is 30,000 to 200,000 per cm, and no gap is given where it ends well below the cells' lowest transitions. The index is at 633 nm, from ε∞ in a finite field, with that spectrum's dispersion.", "check_against_measurements": {"summary": "Against measurements on dense films and bulk glasses of oxides and oxynitrides, this method's mean error, and its root-mean-square error in a change, were: density 1% low and 5% (45 cases); Young's modulus 18% low and 21% (29 cases); index 1% high and 3% (34 cases); dielectric constant κ 3% low and 37% (76 cases); Tauc gap 13% low and 23% (31 cases, and 1 with no value). Over amorphous materials of all sorts, they were 1% high and 2% for 50 bond lengths, and 1% high and 13% for 53 coordination numbers. No formation energy or thermal conductivity was compared.", "properties": {"density": {"bar": "met", "least_change_taken_as_resolved": "12%"}, "Young's modulus": {"bar": "missed, with an error in a change of 21% (23% among films), against a bar of 11% and 64% for predicting no change", "least_change_taken_as_resolved": "26%"}, "refractive index": {"bar": "missed, with an error in a change of 4.1% among films, against a bar of 3.5% and 19% for predicting no change", "least_change_taken_as_resolved": "7%"}, "dielectric constant κ": {"bar": "missed, with an error in a change of 37% (45% among films), against a bar of 15% and 90% for predicting no change", "least_change_taken_as_resolved": "57%"}, "Tauc gap": {"bar": "missed, with an error in a change of 23%, against a bar of 9% and 39% for predicting no change", "least_change_taken_as_resolved": "26%"}, "mean bond length": {"bar": "missed, with an error in a change of 2.7% among films, against a bar of 2% and 22% for predicting no change", "least_change_taken_as_resolved": "4%"}, "mean coordination number": {"bar": "missed, with an error in a change of 13% (15% among films), against a bar of 10% and 69% for predicting no change", "least_change_taken_as_resolved": "17%"}}}, "known_limit": "In the comparison with measurements, five of nine films with much La or Zr had a calculated κ of 1.6 to 1.8 times the measured one, though two of LaLuO₃ had a third too little. So a rise in κ that comes from adding either may not be real.", "atoms_in_the_cell": {"La": 10, "O": 69, "Ta": 10, "Ti": 10, "W": 3}, "density_g_per_cm3": 6.458, "youngs_modulus_gpa": 93.111, "mean_coordination": 6.364, "mean_bond_length_angstrom": 2.17, "formation_energy_ev_per_atom": -3.3, "static_dielectric_constant": 22.68, "refractive_index": 2.157, "tauc_gap_ev": 4.549, "bulk_modulus_gpa": 91.093, "shear_modulus_gpa": 35.014, "electronic_dielectric_constant": 4.457, "hse06_gap_between_levels_at_gamma_ev": 4.507, "failures": [], "structure_from_the_learned_potential": {"cubic_cell_side_angstrom": 11.27, "positions_angstrom": {"La": [[10.839, 1.285, 9.19], [9.272, 3.145, 6.118], [1.608, 0.451, 6.037], [4.633, 3.48, 5.288], [8.046, 3.461, 2.062], [8.418, 10.907, 4.068], [2.558, 7.299, 4.741], [5.422, 6.394, 11.158], [10.956, 6.127, 8.125], [3.157, 8.919, 8.574]], "O": [[5.682, 6.942, 3.959], [1.876, 2.397, 1.78], [6.965, 2.336, 0.003], [3.88, 2.899, 2.968], [9.918, 5.202, 1.858], [2.842, 5.435, 3.007], [1.354, 1.076, 3.806], [1.335, 1.142, 10.609], [0.34, 6.824, 3.526], [10.361, 2.755, 1.127], [2.519, 2.537, 5.805], [3.111, 0.726, 8.29], [11.151, 4.879, 5.883], [5.343, 8.914, 10.326], [6.95, 9.879, 8.274], [5.405, 11.112, 0.906], [0.986, 8.872, 1.03], [8.79, 6.906, 3.582], [0.29, 3.794, 3.465], [8.399, 2.072, 8.679], [4.012, 9.023, 4.059], [2.856, 5.013, 5.81], [9.418, 8.507, 9.517], [11.088, 10.28, 10.557], [5.311, 8.677, 6.54], [8.413, 9.372, 6.226], [0.441, 10.486, 7.853], [5.729, 0.204, 6.595], [1.018, 7.946, 9.465], [9.727, 1.803, 3.773], [10.585, 10.766, 5.531], [7.156, 5.815, 1.964], [2.91, 11.069, 1.703], [3.878, 2.165, 10.609], [5.08, 5.624, 6.99], [2.487, 7.174, 7.145], [8.88, 4.506, 4.239], [1.319, 4.647, 0.8], [9.974, 7.915, 1.132], [10.714, 6.246, 10.548], [2.841, 9.955, 10.672], [8.07, 1.073, 6.107], [7.715, 0.918, 2.128], [9.204, 10.997, 8.124], [4.111, 4.561, 0.715], [1.351, 9.208, 3.94], [9.894, 9.477, 3.277], [10.739, 8.122, 6.826], [10.977, 3.621, 9.745], [0.082, 0.255, 1.738], [7.057, 7.344, 8.462], [7.494, 7.475, 11.167], [7.821, 10.497, 10.811], [8.847, 4.951, 7.889], [3.833, 6.517, 9.355], [4.03, 3.494, 8.054], [4.564, 8.244, 1.51], [7.242, 8.73, 2.24], [1.631, 4.65, 8.057], [6.456, 4.66, 9.371], [3.091, 9.93, 6.423], [6.27, 9.945, 4.296], [6.87, 3.72, 6.613], [3.921, 0.572, 4.468], [7.385, 6.559, 6.003], [6.402, 4.227, 3.894], [8.707, 4.227, 10.988], [0.152, 2.334, 6.992], [5.979, 1.389, 8.904]], "Ta": [[3.343, 5.596, 7.777], [10.998, 8.352, 10.736], [7.558, 8.848, 9.888], [7.362, 0.486, 7.715], [0.1, 8.579, 2.776], [1.328, 10.964, 0.415], [11.226, 1.998, 2.672], [6.997, 5.32, 7.538], [10.778, 4.507, 0.068], [4.695, 10.324, 5.422]], "Ti": [[10.471, 5.284, 3.598], [8.324, 7.323, 1.852], [5.591, 8.518, 3.147], [7.001, 8.311, 6.846], [7.004, 0.547, 0.573], [7.657, 3.331, 9.88], [1.327, 3.812, 6.39], [7.218, 5.834, 4.061], [4.357, 9.712, 0.425], [2.953, 1.174, 2.925]], "W": [[10.225, 9.827, 6.981], [4.216, 1.938, 8.952], [2.82, 4.127, 1.836]]}}, "structure_relaxed_by_dft": {"cubic_cell_side_angstrom": 11.109, "positions_angstrom": {"La": [[10.624, 1.205, 9.021], [9.086, 2.937, 5.909], [1.535, 0.41, 6.01], [4.66, 3.332, 5.2], [8.003, 3.297, 2.047], [8.093, 10.719, 3.89], [2.363, 7.225, 4.714], [5.499, 6.293, 10.908], [10.878, 6.084, 7.888], [3.169, 8.693, 8.447]], "O": [[5.361, 6.692, 4.017], [1.821, 2.325, 1.875], [7.412, 2.413, 10.884], [3.958, 2.791, 2.824], [10.197, 5.08, 2.054], [2.582, 5.221, 2.908], [1.451, 0.875, 3.773], [1.192, 1.259, 10.588], [0.352, 7.017, 3.367], [10.323, 2.683, 1.269], [2.523, 2.442, 5.661], [2.923, 0.701, 8.309], [10.959, 5.235, 5.587], [5.275, 8.759, 10.085], [6.816, 9.733, 8.034], [5.286, 0.004, 0.558], [1.101, 8.692, 0.948], [8.765, 6.829, 3.698], [0.349, 3.294, 4.08], [8.23, 2.072, 8.358], [3.91, 8.972, 3.96], [2.803, 4.887, 5.61], [9.36, 8.325, 9.25], [10.959, 10.16, 10.388], [4.985, 8.47, 6.693], [8.371, 9.06, 6.121], [0.38, 10.348, 7.734], [5.388, 0.346, 6.677], [1.074, 7.834, 9.242], [9.412, 1.679, 3.639], [10.356, 10.679, 5.346], [7.106, 6.098, 2.075], [2.947, 10.864, 1.661], [3.695, 2.268, 10.565], [4.981, 5.453, 6.875], [2.35, 6.948, 7.048], [8.683, 4.454, 4.18], [1.46, 4.408, 0.516], [9.848, 7.89, 1.064], [10.741, 6.147, 10.417], [2.822, 9.888, 10.461], [7.727, 0.97, 5.892], [7.425, 0.92, 1.942], [9.026, 10.832, 7.911], [4.292, 4.591, 0.808], [1.277, 9.314, 4.018], [9.484, 9.142, 3.151], [10.804, 8.024, 6.53], [10.19, 3.465, 9.759], [0.107, 11.033, 1.909], [6.965, 7.233, 8.315], [7.451, 7.649, 0.051], [7.829, 10.443, 10.478], [8.735, 4.796, 7.882], [3.75, 6.254, 9.224], [4.026, 3.331, 7.941], [4.554, 8.099, 1.463], [7.012, 8.922, 2.4], [1.49, 4.453, 7.774], [6.547, 4.629, 9.263], [2.933, 9.735, 6.323], [6.253, 9.367, 4.779], [6.79, 3.648, 6.422], [4.096, 0.546, 4.362], [7.241, 6.474, 5.891], [6.284, 4.107, 3.658], [8.557, 4.638, 0.076], [0.094, 2.35, 6.794], [5.841, 1.107, 9.094]], "Ta": [[3.21, 5.35, 7.656], [10.917, 8.212, 10.537], [7.512, 8.741, 9.643], [7.2, 0.538, 7.641], [0.146, 8.81, 2.69], [1.355, 10.822, 0.397], [0.007, 1.86, 2.812], [6.856, 5.233, 7.414], [10.645, 4.505, 0.256], [4.6, 10.137, 5.503]], "Ti": [[10.184, 5.588, 3.842], [8.262, 7.655, 1.995], [5.378, 8.254, 3.178], [6.776, 8.213, 6.62], [6.928, 0.688, 0.251], [8.182, 3.674, 9.664], [1.248, 3.694, 5.847], [7.051, 5.718, 3.936], [4.35, 9.601, 0.358], [3.032, 1.092, 2.902]], "W": [[10.059, 9.647, 6.761], [4.128, 1.831, 8.956], [2.879, 3.992, 1.712]]}}, "run_times": ["melt and quench on the learned potential PET-MAD-S 1.6 (with VASP's single points, to correct its pressure), 6 runs (99 to 102 atoms): 10,199 to 24,884 s each on 4 vCPUs (AMD EPYC).", "r²SCAN+rVV10 relaxation in VASP, 6 runs (99 to 102 atoms): 2,415 to 6,664 s each on 16 vCPUs (AMD EPYC, Intel Xeon).", "r²SCAN response to a field in VASP, 4 runs (99 to 102 atoms): 2,622 to 5,428 s each on 16 vCPUs (AMD EPYC, Intel Xeon).", "r²SCAN+rVV10 force constants in VASP, 4 runs (99 to 102 atoms): 816 to 2,669 s each on 16 vCPUs (AMD EPYC, Intel Xeon).", "r²SCAN+rVV10 elastic constants in VASP, 6 runs (99 to 102 atoms): 1,166 to 5,712 s each on 16 vCPUs (AMD EPYC, Intel Xeon).", "HSE06 levels in VASP, 4 runs (99 to 102 atoms): 395 to 686 s each on 16 vCPUs (AMD EPYC).", "r²SCAN optical spectrum in VASP, 4 runs (99 to 102 atoms): 818 to 1,493 s each on 16 vCPUs (AMD EPYC, Intel Xeon).", "a step, with no result: 4,790 s on 16 vCPUs (Intel Xeon)."]}